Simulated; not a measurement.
{"formula": "Sn3AsTe2", "space_group": "I4/mmm", "property": "optical response and colour of a metal", "method": {"name": "r²SCAN+rVV10", "program": "dft", "known_error": "In our tests on 21 metals, its reflectance near 633 nm missed the measured one by 4 percentage points in the median, but by 19 to 28 in copper, TiN and AuAl₂, and in an earlier test by 38 in VN."}, "notes": ["The spectrum is that of independent particles, without local fields or spin–orbit coupling. The free electrons' damping isn't calculated, but taken as 0.1 eV. The transitions between bands are smeared by 0.1 eV, and their lifetimes, which would smooth peaks and dips, are left out.", "A reflectance is a flat surface's at normal incidence, and the colour is that of its mirror reflection in daylight. They and ε are means over polarisations. The film is free-standing and has that mean ε, and the sunlight is AM1.5G. The sphere is far smaller than the wavelength, and a value for a range is a mean over photon energy. The dip is the lowest clear local minimum from 390 to 750 nm, and its place is only rough.", "The lowest plasmon is taken as the first energy at which ε₁ rises through zero with an ε₂ under 2, or under 5 if that zero is sharp. The strongest peak of energy loss can lie far higher. Over 8 eV ε₁ often grazes zero, so the plasmon can be many eV wide, and another zero could have counted. Its energy hasn't been tested against measurement."], "values": {"unscreened_plasma_energy_of_free_electrons_eV": 4.52, "least_unscreened_plasma_energy_over_polarisations_eV": 2.96, "polarisation_of_plasmon_and_onset": "across c", "lowest_plasmon_eV": 15.2, "interband_onset_eV": null, "reflectance_percent": {"450 nm": 71, "550 nm": 74, "633 nm": 75, "650 nm": 75}, "permittivity_at_633_nm": {"ε1": -21, "ε2": 48}, "dip_in_reflectance": {"wavelength_nm": 490, "reflectance_percent": 69}, "interband_ε2": {"0.5 eV": 28, "0.75 eV": 6.5, "1 eV": 4.9, "1.25 eV": 32, "1.5 eV": 70, "2 eV": 44, "3 eV": 15, "5 eV": 3.0}, "plasmonic_quality_−ε1/ε2_at_633_nm": 0.44, "colour_CIELAB": {"L*": 89, "a*": 2, "b*": 2, "C*": 3}, "sunlight_absorbed_by_an_opaque_piece_percent": 32, "daylight_through_a_10_nm_film_percent": 12, "width_of_hyperbolic_range_eV": 0.17, "absorption_of_a_small_sphere_in_water_um2_per_um3": {"400 to 700 nm": 8.5, "700 to 1350 nm": 2.0}, "mean_interband_ε2_from_800_to_2500_nm": 25}, "structure": {"cell": {"a": 4.304, "c": 18.667}, "sites": [["Sn", "2a", 0, 0, 0], ["Sn", "4e", 0, 0, 0.3496], ["As", "2b", 0, 0, 0.5], ["Te", "4e", 0, 0, 0.1691]], "relaxed_in": "r²SCAN+rVV10", "starting_structure": "a calculated one from the Alexandria database"}, "ground_state": {"method": "r²SCAN+rVV10", "program": "dft", "energy_above_hull_meV_per_atom": 63, "magnetic_order": "none"}, "notes_on_the_results": {"notes": ["The free electrons' plasma energy is 4.52 eV (5.1 across c and 3.0 along c). The plasmon is given for light polarised across c, where the crystal conducts best. That polarisation's ε₁ first rises through zero at 0.94 eV, but with an ε₂ of 7.0 that is too damped to count as a plasmon. The lowest zero that is sharp, or has little loss, is the plasmon at 15.20 eV.", "Up to 8 eV, the mean ε₂ of the transitions between bands has local peaks of 69 at 1.6 eV and 5.9 at 6.1 eV. For light polarised across c, the ε₂ of the transitions between bands is already over 1 at 0.3 eV, the lowest energy that is looked at, so no onset is given. A clear window, in which it stays under 1 just above the plasmon, is looked for only where the plasmon lies under 5 eV.", "Between 0.5 and 5 eV, a small sphere of it in water absorbs with its most prominent peak at 4.86 eV, where its cross-section for each volume is 176 μm² per μm³ and ε is −3.2 + 2.6i. The sphere's plasmon needs ε₁ near −3.5 and a small ε₂.", "From 0.72 eV to 0.89 eV the crystal is hyperbolic: ε₁ is negative for one polarisation and positive for another, and in both larger in size than ε₂. The loss matters least at 0.79 eV, where ε is −27 + 11i across c and 15 + 5.4i along c. Its lower end is set by the positive ε₁, and just beyond it ε is 7.0 + 8.5i along c. Its upper end is set by the negative ε₁, and just beyond it ε is −6.3 + 7.4i across c."]}, "run_times": {"this_property": ["r²SCAN+rVV10 single point with independent-particle optics (6 atoms, 400 k-points, 200-point k-mesh for the optics, 93 bands, k·p interpolation between the k-points): 64 s on 4 vCPUs (Intel Xeon)."]}}